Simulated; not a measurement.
{"formula": "Nb6WMn", "space_group": "I4/mmm", "property": "electric field gradients and quadrupole couplings", "method": {"name": "r²SCAN", "program": "dft", "known_error": "In our tests on 74 crystals, none a known magnet or with a U, 83 quadrupole couplings lay typically 10% from the measured ones, but small ones can be far off, and in four salts with nearly degenerate d orbitals Fe's Mössbauer splittings were mostly 1.6 to 3 times too large."}, "notes": ["The gradients are for atoms at rest. Vzz is the tensor's principal value of largest size. A coupling is the size of eQVzz/h, for the isotope's tabulated quadrupole moment Q (Stone, IAEA, INDC(NDS)-0833, 2021). A site's number counts its element's sites in the structure's order.", "Spin–orbit coupling is left out, which can move the gradients at and beside W. In our tests it moved some heavy elements' by next to nothing, and Bi's in Bi₂Se₃ by over half.", "We haven't compared a gradient at W with measurement, so the known error doesn't cover it.", "The gradients are those of the magnetic state, whose order, uneven filling of the orbitals or slight distortion can give a site a gradient or an asymmetry that the structure's symmetry forbids. Where it makes a site's atoms differ, the largest is given. An NQR line leaves out the hyperfine field of that order, which would split it.", "The remaining notes are on the crystal's structure and ground state.", "r²SCAN can give a metal moments that are too large, or that the real one lacks, and can choose the wrong order."], "caution": "Some of these results are doubtful; see the notes after them.", "structure": {"cell": {"a": 4.598, "c": 12.939}, "sites": [["Nb", "4e", 0, 0, 0.2513], ["Nb", "8g", 0, 0.5, 0.1221], ["W", "2a", 0, 0, 0], ["Mn", "2b", 0, 0, 0.5]], "relaxed_in": "r²SCAN", "starting_structure": "a calculated one from the Alexandria database"}, "values": {"sites": {"Nb1": {"Vzz_1e21_V_per_m2": 1.67, "asymmetry": 0.0, "Vzz_axis": "along c", "isotope": "93Nb", "quadrupole_coupling_size_MHz": 12.9, "highest_NQR_line_MHz": 2.16}, "Nb2": {"Vzz_1e21_V_per_m2": -1.59, "asymmetry": 0.12, "Vzz_axis": "at right angles to c", "isotope": "93Nb", "quadrupole_coupling_size_MHz": 12.3, "highest_NQR_line_MHz": 2.05}, "W": {"Vzz_1e21_V_per_m2": -18.6, "asymmetry": 0.02}, "Mn": {"Vzz_1e21_V_per_m2": null}}}, "ground_state": {"method": "r²SCAN", "program": "dft", "energy_above_hull_meV_per_atom": 53, "magnetic_order": "antiferromagnetic"}, "notes_on_the_results": {"notes": ["In 10²¹ V/m², Vzz comes out as +0.24 (asymmetry 0.75) at Mn. That isn't given as a value, since it changes much with the k-points.", "At Nb2, a coarser mesh of k-points changes the gradient by 6%.", "By Löwdin's projections, Nb1's d orbitals hold 4.41 electrons, and dxy + dx²−y² − (dxz + dyz)/2 − dz² is +0.02, with z along the axis of Vzz; Nb2's d orbitals hold 4.37 electrons, and dxy + dx²−y² − (dxz + dyz)/2 − dz² is −0.02, with z along the axis of Vzz. These counts move charge from anions to cations, so they compare only between sites with like neighbours, and to about 0.03 electron. A positive imbalance makes Vzz more positive, but uneven p orbitals, which aren't counted, often outweigh it.", "At W, a coarser mesh of k-points may change the gradient by up to a quarter, or by 0.04 × 10²¹ V/m² where it is small."]}, "run_times": {"this_property": ["r²SCAN single point with electric field gradients, 2 runs (16 atoms, spin-polarised): 34 s (320 k-points) and 52 s (720 k-points) on 16 vCPUs (AMD EPYC).", "r²SCAN single point (16 atoms, 320 k-points, spin-polarised): 40 s on 16 vCPUs (AMD EPYC).", "Together these used 34 vCPU-minutes."]}}